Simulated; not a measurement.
{"formula": "KAlO2", "space_group": "Fd-3m", "property": "electric field gradients and quadrupole couplings", "method": {"name": "r²SCAN", "program": "dft", "known_error": "In our tests on 74 crystals, 83 quadrupole couplings of various elements lay typically 10% from the measured ones, and within 25% four times in five, though small ones can be far off."}, "notes": ["The gradients are for atoms at rest. Vzz is the tensor's principal value of largest size. A coupling is the size of eQVzz/h, for the isotope's tabulated quadrupole moment Q (Stone, IAEA, INDC(NDS)-0833, 2021).", "The remaining notes are on the crystal's structure and ground state.", "A real form can lie above another if it is made at high pressure or temperature. DFT can also misrank two forms, as r²SCAN puts rutile above anatase, and hcp Co above bcc.", "The gap in r²SCAN is typically 20 to 30% too narrow, by our tests."], "caution": "The crystal's structure or ground state is in some doubt; see the notes after the results.", "structure": {"origin_choice": 2, "cell": {"a": 7.981}, "sites": [["K", "8a", 0.125, 0.125, 0.125], ["Al", "8b", 0.375, 0.375, 0.375], ["O", "16d", 0.5, 0.5, 0.5]], "relaxed_in": "r²SCAN", "starting_structure": "a calculated one from the Materials Project"}, "values": {"sites": {"K": {"Vzz_1e21_V_per_m2": 0.0}, "Al": {"Vzz_1e21_V_per_m2": 0.0}, "O": {"Vzz_1e21_V_per_m2": 2.12, "asymmetry": 0.0, "Vzz_axis": "along ⟨111⟩ (towards a neighbouring Al)", "isotope": "17O", "quadrupole_coupling_size_MHz": 1.31, "highest_NQR_line_MHz": 0.393}}}, "ground_state": {"method": "r²SCAN", "program": "dft", "energy_above_hull_meV_per_atom": 80, "magnetic_order": "none"}, "notes_on_the_results": {"notes": ["Among the atoms of O, Vzz lies along 4 different directions.", "By Löwdin's projections, O's p orbital along the axis of Vzz holds 1.69 electrons, and the two across it 1.80 each on average. These counts move charge from anions to cations, so they compare only between sites with like neighbours, and to about 0.03 electron. In our tests an imbalance of under 0.2 electron followed the gradient poorly.", "The remaining notes are on the crystal's structure and ground state.", "The crystal lies 80 meV per atom above another structure of this formula, a measured one (COD 2105200) in space group Pbca."]}, "run_times": {"this_property": ["r²SCAN single point with electric field gradients (8 atoms, 7×7×7 k-mesh): 3 s on 4 vCPUs (AMD EPYC).", "r²SCAN single point (8 atoms, 7×7×7 k-mesh): 3 s on 4 vCPUs (AMD EPYC).", "Together these used 24 vCPU-seconds."]}}